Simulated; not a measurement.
{"material": "TiSe on Si(110)", "family": "metallic compounds on silicon and germanium", "design": {"semiconductor": "Si", "face": "(110)", "contact": "TiSe"}, "name": "TiSe on Si(110)", "semiconductor": "Si", "semiconductor_face": "(110)", "contact": "TiSe", "contact_structure": "relaxed from COD 1538229", "contact_space_group": "Pnma", "spin": "none, so any magnetic order is left out", "terminating_element": null, "segregated_element": null, "method": "Periodic cells of alternating semiconductor and contact, each with two interfaces and its own orientation of the contact, which takes the strain. The learned potential PET-MAD chose each cell's endings and arrangement. Our DFT code then relaxed all but the semiconductor's middle in r²SCAN (PAW, 480 eV). A barrier joins r²SCAN's Fermi level to the bulk's HSE06 band edges through the electrostatic potential in that middle, with spin–orbit coupling in the valence edge. It and the interface energy are means of the cell's two interfaces. The interface energy is against the bulk semiconductor and the strained contact, whose strain energy is the learned potential's, at the chemical potentials given, which are in the middle of any range that is left free, and against the pure element for any added atoms. That with no reservoir has each cell at the potentials that favour it least, of those that the two crystals allow. A relaxation has settled once its forces are under 0.12 eV/Å and the next step promises under 0.03 eV, or once they are under 0.35 eV/Å and two steps have gained under 0.03 eV.", "check_against_measurements": {"summary": "This method failed its comparison with measurements on such contacts. Against published barriers of 12 compound contacts on Si and Ge, half of them sputtered nitrides and most with one reading, it was 0.30 eV off (root mean square). The difference between two contacts was 0.36 eV off, which is worse than the 0.26 eV of predicting none, and had the right sign in only 7 of 18 pairs that differ by 0.2 eV or more. Three of the nitrides, including the worst miss, had an amorphous layer at the interface, which the calculation lacks, but it fails without them too. SiGe and interface energies are unchecked. So these values are this method's, and aren't known to be a real contact's.", "properties": {}}, "notes": ["every interface is clean and at 0 K; the search lets the outer 3 to 4 Å of each crystal mix, which for a reactive metal can take up most or all of the contact, as that may be only 11 Å thick", "the search is short and can miss the lowest arrangement, and the barriers have no image lowering or band bending", "the k-mesh is shifted to leave out the zone's centre, so states at a band's very edge aren't sampled; a negative barrier means that the Fermi level lies in the band, and its size is rough", "VASP supplied the band edges' small steps from the k-mesh to the true extrema, and the spin–orbit shift"], "electron_barrier_eV": 0.63, "hole_barrier_eV": 0.49, "hse06_band_gap_eV": 1.12, "interface_energy_J_per_m2": 1.37, "interface_energy_with_no_reservoir_J_per_m2": 1.58, "values_are": "means over the cells", "cells_without_a_result": 0, "barrier_standard_error_eV": 0.07, "barrier_standard_error_is": "from the 0.14 eV by which such a contact's cells usually scatter", "chemical_potentials_against_the_elements_eV": {"Si": 0.0, "Ti": -1.27, "Se": -1.27}, "cells": [{"contact_face": "(101)", "contact_strains_percent": [4.9, -4.2], "area_angstrom2": 62.8, "formula": "Se28Si78Ti27", "electron_barrier_eV": 0.58, "hole_barrier_eV": 0.54, "interface_energy_J_per_m2": 1.25, "rough_electron_barriers_at_the_semiconductors_upper_and_lower_faces_from_the_field_in_its_middle_eV": [0.82, 0.34], "k_mesh": [4, 4, 1], "largest_force_eV_per_angstrom": 0.067, "relaxation_settled": true, "thickest_mixed_layer_angstrom": 0.0, "contact_atoms": 55, "contact_atoms_over_3.6_angstrom_from_the_semiconductors": 41, "structure_from_the_learned_potential": {"lattice_angstrom": [[3.846, 5.44, 0.0], [-7.693, 5.44, 0.0], [0.317, 0.183, 41.252]], "species": ["Ti", "Ti", "Se", "Se", "Ti", "Ti", "Se", "Se", "Se", "Se", "Ti", "Ti", "Se", "Se", "Ti", "Si", "Si", "Si", "Si", "Si", "Si", "Si", "Si", "Si", "Si", "Si", "Si", "Si", "Si", "Si", "Si", "Si", "Si", "Si", "Si", "Si", "Si", "Si", "Si", "Si", "Si", "Si", "Si", "Si", "Si", "Si", "Si", "Si", "Si", "Si", "Si", "Si", "Si", "Si", "Si", "Si", "Si", "Si", "Si", "Si", "Si", "Si", "Si", "Si", "Si", "Si", "Si", "Si", "Si", "Si", "Si", "Si", "Si", "Si", "Si", "Si", "Si", "Si", "Si", "Si", "Si", "Si", "Si", "Si", "Si", "Si", "Si", "Si", "Si", "Si", "Si", "Si", "Si", "Se", "Se", "Ti", "Ti", "Ti", "Ti", "Se", "Se", "Se", "Se", "Ti", "Ti", "Ti", "Ti", "Se", "Se", "Se", "Se", "Se", "Se", "Ti", "Ti", "Ti", "Ti", "Ti", "Ti", "Ti", "Ti", "Se", "Se", "Se", "Se", "Se", "Se", "Se", "Se", "Ti", "Ti", "Ti", "Ti"], "cartesian_positions_angstrom": [[-4.693, 5.656, -16.438], [-2.742, 8.412, -16.43], [-2.522, 4.152, -16.458], [-0.589, 6.882, -16.434], [-1.676, 1.534, -16.424], [0.231, 4.25, -16.407], [2.622, 4.602, -15.721], [0.703, 1.879, -15.714], [-5.618, 4.293, -14.455], [-3.696, 6.999, -14.44], [-3.113, 4.569, -13.92], [-1.204, 7.294, -13.887], [-0.549, 4.833, -13.732], [-2.48, 2.046, -13.611], [-3.756, 6.82, -11.906], [-5.777, 8.117, -11.655], [-0.007, 3.97, -11.59], [-1.802, 8.268, -11.494], [-3.822, 9.503, -11.518], [-1.986, 2.752, -11.434], [-3.804, 4.224, -11.428], [-0.003, 5.398, -9.687], [1.932, 6.715, -9.623], [-5.771, 6.862, -9.629], [-3.803, 10.862, -9.626], [-1.872, 6.831, -9.619], [-3.828, 5.526, -9.499], [-1.922, 2.694, -7.722], [-0.002, 4.063, -7.73], [-1.924, 8.176, -7.682], [1.94, 2.741, -7.684], [-3.836, 9.538, -7.685], [-3.835, 4.072, -7.653], [-1.911, 6.8, -5.768], [-5.765, 6.805, -5.77], [-1.926, 1.355, -5.774], [-3.84, 5.453, -5.752], [0.005, 0.01, -5.76], [-0.001, 5.429, -5.79], [-3.846, 4.08, -3.846], [-3.846, 9.519, -3.846], [0.0, 4.08, -3.846], [-1.923, 8.159, -3.846], [1.923, 2.72, -3.846], [-1.923, 2.72, -3.846], [-1.923, 6.8, -1.923], [-5.77, 6.8, -1.923], [-1.923, 1.36, -1.923], [-3.846, 5.44, -1.923], [0.0, 0.0, -1.923], [0.0, 5.44, -1.923], [-3.846, 4.08, 0.0], [-3.846, 9.519, 0.0], [0.0, 4.08, 0.0], [-1.923, 8.159, 0.0], [1.923, 2.72, 0.0], [-1.923, 2.72, 0.0], [-1.923, 6.8, 1.923], [-5.77, 6.8, 1.923], [-1.923, 1.36, 1.923], [-3.846, 5.44, 1.923], [0.0, 0.0, 1.923], [0.0, 5.44, 1.923], [-3.846, 4.08, 3.846], [-3.846, 9.519, 3.846], [0.0, 4.08, 3.846], [-1.923, 8.159, 3.846], [1.923, 2.72, 3.846], [-1.923, 2.72, 3.846], [-1.921, 6.818, 5.798], [-5.779, 6.784, 5.762], [-1.928, 1.348, 5.754], [-3.84, 5.443, 5.783], [-0.01, -0.015, 5.774], [-0.01, 5.445, 5.752], [-0.01, 4.064, 7.651], [-1.933, 2.714, 7.666], [-3.869, 9.492, 7.694], [-5.786, 8.124, 7.694], [-3.835, 4.102, 7.729], [-1.919, 8.181, 7.745], [-0.053, 5.509, 9.503], [1.924, 6.725, 9.54], [-5.816, 6.718, 9.592], [-3.869, 10.784, 9.651], [-3.821, 5.495, 9.654], [-1.914, 6.907, 9.746], [0.028, 3.899, 11.163], [-2.022, 2.818, 11.288], [-5.834, 7.992, 11.535], [-3.959, 9.447, 11.588], [-3.798, 4.275, 11.659], [-1.907, 8.145, 11.805], [0.159, 4.896, 13.289], [-1.423, 1.78, 13.352], [-2.098, 6.372, 13.974], [2.701, 4.807, 14.003], [-4.205, 3.606, 14.057], [0.919, 2.351, 14.085], [-6.184, 5.157, 14.1], [-4.17, 7.766, 14.19], [-2.442, 4.48, 15.757], [-0.486, 7.176, 15.826], [-2.562, 8.745, 15.843], [-4.544, 5.945, 15.867], [0.239, 4.565, 15.85], [-1.655, 1.959, 15.869], [2.715, 4.94, 16.564], [0.825, 2.188, 16.62], [-3.591, 7.365, 17.83], [-5.509, 4.635, 17.859], [-0.347, 5.055, 18.491], [-2.27, 2.348, 18.499], [-1.113, 7.632, 18.542], [-3.023, 4.934, 18.541], [1.781, 3.572, 18.616], [-0.161, 0.833, 18.609], [1.35, 5.898, 20.272], [-0.572, 3.184, 20.279], [-3.458, 7.261, 20.353], [-5.379, 4.542, 20.366], [-4.223, 9.842, 20.382], [-6.153, 7.125, 20.373], [-0.977, 7.546, 21.069], [-2.9, 4.832, 21.071], [0.354, 4.569, 22.299], [-1.57, 1.847, 22.291], [-4.085, 7.705, 23.027], [-6.012, 4.986, 23.011], [2.837, 4.854, 23.022], [0.911, 2.135, 23.023], [-1.966, 6.218, 23.07], [-3.898, 3.486, 23.062]]}, "structure_relaxed_in_r2scan": {"lattice_angstrom": [[3.846, 5.44, 0.0], [-7.693, 5.44, 0.0], [0.375, 0.153, 41.279]], "species": ["Ti", "Ti", "Se", "Se", "Ti", "Ti", "Se", "Se", "Se", "Se", "Ti", "Ti", "Se", "Se", "Ti", "Si", "Si", "Si", "Si", "Si", "Si", "Si", "Si", "Si", "Si", "Si", "Si", "Si", "Si", "Si", "Si", "Si", "Si", "Si", "Si", "Si", "Si", "Si", "Si", "Si", "Si", "Si", "Si", "Si", "Si", "Si", "Si", "Si", "Si", "Si", "Si", "Si", "Si", "Si", "Si", "Si", "Si", "Si", "Si", "Si", "Si", "Si", "Si", "Si", "Si", "Si", "Si", "Si", "Si", "Si", "Si", "Si", "Si", "Si", "Si", "Si", "Si", "Si", "Si", "Si", "Si", "Si", "Si", "Si", "Si", "Si", "Si", "Si", "Si", "Si", "Si", "Si", "Si", "Se", "Se", "Ti", "Ti", "Ti", "Ti", "Se", "Se", "Se", "Se", "Ti", "Ti", "Ti", "Ti", "Se", "Se", "Se", "Se", "Se", "Se", "Ti", "Ti", "Ti", "Ti", "Ti", "Ti", "Ti", "Ti", "Se", "Se", "Se", "Se", "Se", "Se", "Se", "Se", "Ti", "Ti", "Ti", "Ti"], "cartesian_positions_angstrom": [[-4.672, 5.644, -16.433], [-2.73, 8.404, -16.428], [-2.525, 4.154, -16.457], [-0.602, 6.88, -16.419], [-1.694, 1.532, -16.412], [0.215, 4.261, -16.394], [2.643, 4.586, -15.734], [0.717, 1.863, -15.73], [-5.554, 4.245, -14.435], [-3.641, 6.968, -14.421], [-3.082, 4.585, -13.875], [-1.197, 7.266, -13.795], [-0.503, 4.809, -13.716], [-2.427, 2.034, -13.635], [-3.754, 6.775, -11.875], [-5.722, 8.156, -11.647], [0.014, 3.951, -11.57], [-1.896, 8.364, -11.479], [-3.856, 9.706, -11.697], [-1.957, 2.708, -11.43], [-3.786, 4.18, -11.446], [-0.025, 5.416, -9.689], [1.943, 6.685, -9.603], [-5.809, 6.859, -9.64], [-3.803, 10.805, -9.634], [-1.906, 6.852, -9.646], [-3.86, 5.514, -9.502], [-1.927, 2.69, -7.727], [-0.008, 4.063, -7.741], [-1.936, 8.167, -7.688], [1.937, 2.728, -7.697], [-3.845, 9.536, -7.671], [-3.842, 4.065, -7.652], [-1.913, 6.798, -5.77], [-5.775, 6.812, -5.773], [-1.929, 1.357, -5.775], [-3.848, 5.453, -5.755], [-0.0, 0.005, -5.756], [-0.004, 5.423, -5.796], [-3.846, 4.08, -3.846], [-3.846, 9.519, -3.846], [0.0, 4.08, -3.846], [-1.923, 8.159, -3.846], [1.923, 2.72, -3.846], [-1.923, 2.72, -3.846], [-1.923, 6.8, -1.923], [-5.77, 6.8, -1.923], [-1.923, 1.36, -1.923], [-3.846, 5.44, -1.923], [0.0, 0.0, -1.923], [0.0, 5.44, -1.923], [-3.846, 4.08, 0.0], [-3.846, 9.519, 0.0], [0.0, 4.08, 0.0], [-1.923, 8.159, 0.0], [1.923, 2.72, 0.0], [-1.923, 2.72, 0.0], [-1.923, 6.8, 1.923], [-5.77, 6.8, 1.923], [-1.923, 1.36, 1.923], [-3.846, 5.44, 1.923], [0.0, 0.0, 1.923], [0.0, 5.44, 1.923], [-3.846, 4.08, 3.846], [-3.846, 9.519, 3.846], [0.0, 4.08, 3.846], [-1.923, 8.159, 3.846], [1.923, 2.72, 3.846], [-1.923, 2.72, 3.846], [-1.934, 6.821, 5.798], [-5.791, 6.791, 5.764], [-1.932, 1.35, 5.751], [-3.854, 5.444, 5.778], [-0.017, -0.018, 5.777], [-0.019, 5.448, 5.752], [-0.025, 4.078, 7.659], [-1.943, 2.719, 7.659], [-3.888, 9.492, 7.699], [-5.809, 8.126, 7.695], [-3.848, 4.099, 7.716], [-1.936, 8.186, 7.739], [-0.068, 5.526, 9.517], [1.915, 6.731, 9.523], [-5.844, 6.716, 9.581], [-3.889, 10.773, 9.661], [-3.844, 5.504, 9.618], [-1.939, 6.921, 9.738], [0.03, 3.912, 11.17], [-2.036, 2.857, 11.237], [-5.852, 7.974, 11.53], [-3.993, 9.457, 11.625], [-3.816, 4.304, 11.631], [-1.955, 8.139, 11.821], [0.163, 4.943, 13.31], [-1.45, 1.835, 13.324], [-2.096, 6.434, 13.95], [2.755, 4.9, 14.041], [-4.199, 3.593, 14.011], [0.892, 2.318, 14.088], [-6.174, 5.164, 14.105], [-4.196, 7.817, 14.191], [-2.45, 4.512, 15.728], [-0.505, 7.201, 15.812], [-2.576, 8.747, 15.847], [-4.532, 5.976, 15.854], [0.233, 4.598, 15.852], [-1.658, 1.98, 15.859], [2.703, 4.965, 16.576], [0.81, 2.22, 16.613], [-3.563, 7.358, 17.844], [-5.479, 4.634, 17.859], [-0.328, 5.056, 18.524], [-2.252, 2.346, 18.527], [-1.08, 7.631, 18.561], [-2.996, 4.919, 18.557], [1.783, 3.578, 18.612], [-0.152, 0.851, 18.611], [1.38, 5.891, 20.298], [-0.54, 3.176, 20.302], [-3.43, 7.256, 20.356], [-5.353, 4.536, 20.363], [-4.198, 9.841, 20.366], [-6.126, 7.12, 20.363], [-0.949, 7.538, 21.082], [-2.873, 4.823, 21.082], [0.43, 4.527, 22.343], [-1.499, 1.807, 22.333], [-4.023, 7.67, 23.041], [-5.939, 4.947, 23.031], [2.912, 4.817, 23.048], [0.977, 2.091, 23.05], [-1.915, 6.195, 23.099], [-3.843, 3.457, 23.091]]}}, {"contact_face": "(100)", "contact_strains_percent": [1.6, -5.1], "area_angstrom2": 104.6, "formula": "Se51Si127Ti48", "electron_barrier_eV": 0.53, "hole_barrier_eV": 0.59, "interface_energy_J_per_m2": 1.33, "k_mesh": [4, 2, 1], "largest_force_eV_per_angstrom": 0.047, "relaxation_settled": true, "thickest_mixed_layer_angstrom": 0.0, "contact_atoms": 99, "contact_atoms_over_3.6_angstrom_from_the_semiconductors": 78, "structure_from_the_learned_potential": {"lattice_angstrom": [[-7.693, 5.44, 0.0], [-3.846, -10.879, 0.0], [-1.496, 1.779, 41.607]], "species": ["Ti", "Ti", "Ti", "Ti", "Ti", "Se", "Se", "Se", "Se", "Se", "Se", "Se", "Se", "Se", "Se", "Ti", "Ti", "Ti", "Ti", "Ti", "Ti", "Ti", "Se", "Si", "Si", "Si", "Si", "Si", "Si", "Si", "Si", "Si", "Si", "Si", "Si", "Si", "Si", "Si", "Si", "Si", "Si", "Si", "Si", "Si", "Si", "Si", "Si", "Si", "Si", "Si", "Si", "Si", "Si", "Si", "Si", "Si", "Si", "Si", "Si", "Si", "Si", "Si", "Si", "Si", "Si", "Si", "Si", "Si", "Si", "Si", "Si", "Si", "Si", "Si", "Si", "Si", "Si", "Si", "Si", "Si", "Si", "Si", "Si", "Si", "Si", "Si", "Si", "Si", "Si", "Si", "Si", "Si", "Si", "Si", "Si", "Si", "Si", "Si", "Si", "Si", "Si", "Si", "Si", "Si", "Si", "Si", "Si", "Si", "Si", "Si", "Si", "Si", "Si", "Si", "Si", "Si", "Si", "Si", "Si", "Si", "Si", "Si", "Si", "Si", "Si", "Si", "Si", "Si", "Si", "Si", "Si", "Si", "Si", "Si", "Si", "Si", "Si", "Si", "Si", "Si", "Si", "Si", "Si", "Si", "Si", "Si", "Si", "Si", "Si", "Si", "Ti", "Se", "Se", "Se", "Se", "Se", "Se", "Se", "Se", "Se", "Se", "Ti", "Ti", "Ti", "Ti", "Ti", "Ti", "Ti", "Ti", "Ti", "Ti", "Se", "Se", "Se", "Se", "Se", "Se", "Se", "Se", "Se", "Se", "Ti", "Ti", "Ti", "Ti", "Ti", "Ti", "Ti", "Ti", "Ti", "Ti", "Se", "Se", "Se", "Se", "Se", "Se", "Se", "Se", "Se", "Se", "Ti", "Ti", "Ti", "Ti", "Ti", "Ti", "Ti", "Ti", "Ti", "Ti", "Se", "Se", "Se", "Se", "Se", "Se", "Se", "Se", "Se", "Se", "Ti", "Ti", "Ti", "Ti", "Ti"], "cartesian_positions_angstrom": [[-6.618, 3.127, -16.681], [-5.796, -0.221, -16.679], [-11.178, -4.571, -16.67], [-4.324, -6.726, -16.656], [-5.096, -3.467, -16.591], [-6.619, -7.114, -15.323], [-7.423, -3.853, -15.247], [-1.254, -2.753, -15.247], [-2.065, 0.55, -15.23], [-8.14, -0.618, -15.207], [-3.932, -4.976, -14.942], [-3.181, -8.165, -14.945], [-5.49, 1.634, -14.945], [-4.735, -1.677, -14.886], [-10.028, -6.008, -14.844], [-4.04, -10.111, -13.502], [-1.722, -4.647, -13.469], [-7.159, 2.966, -13.402], [-3.349, 2.029, -13.414], [-8.687, -2.4, -13.392], [-2.43, -1.245, -13.403], [-6.232, -0.198, -13.327], [-3.485, -3.162, -12.285], [-6.575, -2.534, -11.923], [-4.207, -0.157, -11.83], [-2.711, -6.338, -11.77], [-7.481, -7.17, -11.674], [-10.544, -3.253, -11.667], [-5.344, -8.717, -11.637], [-0.367, -0.881, -11.623], [-5.478, 2.0, -11.649], [-1.262, -3.04, -11.503], [-8.01, -0.643, -11.521], [-5.854, -3.993, -9.958], [-7.688, -5.552, -9.862], [-3.742, -5.315, -9.805], [-9.701, -4.212, -9.686], [-3.824, 0.062, -9.528], [-5.715, -9.544, -9.481], [-0.053, -0.11, -9.436], [-1.837, -3.963, -9.407], [-5.728, 1.372, -9.418], [-7.674, 0.091, -9.372], [-5.779, -2.813, -7.823], [-3.815, -6.729, -7.832], [-7.667, -6.73, -7.756], [-9.632, -2.758, -7.789], [-3.883, -1.402, -7.702], [-5.742, -8.074, -7.688], [-7.686, -1.453, -7.659], [-5.731, 2.79, -7.6], [-7.692, 4.041, -7.539], [-1.94, -2.668, -7.525], [-5.753, -4.084, -5.81], [-5.757, 1.35, -5.75], [-1.925, -4.128, -5.717], [-5.776, -9.485, -5.784], [-9.616, -4.048, -5.794], [-3.85, -0.007, -5.785], [-7.69, -5.414, -5.79], [-0.0, 0.051, -5.72], [-3.844, -5.468, -5.807], [-7.679, -0.03, -5.769], [-3.846, -1.36, -3.846], [-7.693, -6.8, -3.846], [-7.693, 4.08, -3.846], [-3.846, -6.8, -3.846], [-7.693, -1.36, -3.846], [-5.77, -8.159, -3.846], [-5.77, -2.72, -3.846], [-9.616, -2.72, -3.846], [-1.923, -2.72, -3.846], [-5.77, 2.72, -3.846], [-5.77, -9.519, -1.923], [-5.77, -4.08, -1.923], [-9.616, -4.08, -1.923], [-1.923, -4.08, -1.923], [-5.77, 1.36, -1.923], [-3.846, -5.44, -1.923], [-3.846, 0.0, -1.923], [-7.693, 0.0, -1.923], [0.0, 0.0, -1.923], [-7.693, -5.44, -1.923], [-3.846, -6.8, 0.0], [-3.846, -1.36, 0.0], [-7.693, -1.36, 0.0], [-7.693, 4.08, 0.0], [-7.693, -6.8, 0.0], [-1.923, -2.72, 0.0], [-5.77, -8.159, 0.0], [-5.77, 2.72, 0.0], [-9.616, -2.72, 0.0], [-5.77, -2.72, 0.0], [-1.923, -4.08, 1.923], [-5.77, -9.519, 1.923], [-5.77, 1.36, 1.923], [-9.616, -4.08, 1.923], [-5.77, -4.08, 1.923], [0.0, 0.0, 1.923], [-3.846, -5.44, 1.923], [-7.693, -5.44, 1.923], [-7.693, 0.0, 1.923], [-3.846, 0.0, 1.923], [-7.693, 4.08, 3.846], [-3.846, -6.8, 3.846], [-7.693, -6.8, 3.846], [-7.693, -1.36, 3.846], [-3.846, -1.36, 3.846], [-9.616, -2.72, 3.846], [-1.923, -2.72, 3.846], [-5.77, -2.72, 3.846], [-5.77, 2.72, 3.846], [-5.77, -8.159, 3.846], [-9.623, -4.066, 5.8], [-1.933, -4.093, 5.745], [-5.747, -4.109, 5.775], [-5.792, 1.381, 5.81], [-5.77, -9.518, 5.751], [-7.709, -0.018, 5.758], [0.0, 0.026, 5.739], [-3.869, 0.015, 5.772], [-7.7, -5.419, 5.767], [-3.82, -5.481, 5.806], [-7.724, -1.478, 7.616], [-5.752, -8.11, 7.63], [-1.933, -2.68, 7.62], [-7.686, -6.778, 7.681], [-7.726, 4.139, 7.662], [-3.888, -1.339, 7.704], [-5.793, 2.775, 7.745], [-5.777, -2.765, 7.711], [-3.789, -6.801, 7.799], [-9.631, -2.887, 7.873], [-7.564, 0.102, 9.3], [-5.89, -9.432, 9.545], [-1.783, -4.025, 9.532], [-3.968, 0.161, 9.552], [-3.798, -5.313, 9.704], [-5.787, -4.096, 9.684], [-0.259, -0.148, 9.715], [-5.838, 1.584, 9.79], [-7.524, -5.732, 9.795], [-9.641, -4.429, 9.883], [-1.259, -2.083, 10.89], [-6.339, -7.648, 11.039], [-3.532, -1.429, 11.188], [-7.684, -1.167, 11.237], [-9.662, -2.492, 11.253], [-5.678, -2.511, 11.434], [-4.119, -6.856, 11.452], [-7.615, 1.417, 11.815], [-3.397, 2.4, 13.196], [-1.978, -4.274, 13.329], [-8.171, -5.316, 13.374], [-2.847, -0.934, 13.424], [-8.977, -2.162, 13.555], [-6.965, 3.33, 13.624], [-6.211, 0.15, 13.708], [-5.464, -3.14, 13.72], [-3.875, -9.705, 13.729], [-4.526, -6.392, 13.766], [-8.498, -7.187, 14.972], [-3.937, 0.606, 15.027], [-3.116, -2.799, 15.029], [-0.936, -0.72, 15.056], [-5.57, -8.337, 15.069], [-6.389, -5.073, 15.085], [-7.9, 1.488, 15.105], [-2.336, -6.022, 15.121], [-9.339, -3.975, 15.146], [-7.128, -1.748, 15.155], [-4.828, -1.388, 16.517], [-4.082, -4.672, 16.536], [-5.605, 1.86, 16.568], [-10.235, -5.843, 16.573], [-3.3, -7.948, 16.59], [-6.77, -6.868, 16.903], [-7.523, -3.604, 16.923], [-2.149, 0.758, 16.898], [-8.289, -0.306, 16.97], [-1.387, -2.498, 16.913], [-2.985, -6.142, 18.35], [-3.749, -2.879, 18.331], [-9.899, -4.016, 18.343], [-4.498, 0.373, 18.335], [-5.273, 3.618, 18.361], [-5.772, -4.954, 18.402], [-6.516, -1.68, 18.398], [-5.02, -8.212, 18.407], [-7.311, 1.607, 18.421], [-0.412, -0.604, 18.414], [-1.974, -4.223, 19.778], [-2.744, -0.975, 19.782], [-8.89, -2.064, 19.762], [-3.503, 2.284, 19.783], [-8.111, -5.328, 19.774], [-4.667, -6.42, 20.237], [-5.428, -3.154, 20.234], [-3.901, -9.687, 20.23], [-6.2, 0.114, 20.229], [-6.976, 3.386, 20.249], [-2.294, -6.023, 21.598], [-3.069, -2.76, 21.622], [-9.217, -3.846, 21.594], [-3.842, 0.492, 21.612], [-8.449, -7.106, 21.603], [-6.436, -5.075, 21.684], [-7.211, -1.81, 21.669], [-5.67, -8.353, 21.677], [-7.99, 1.465, 21.678], [-1.075, -0.719, 21.691], [-4.066, -4.69, 23.084], [-4.863, -1.413, 23.096], [-3.291, -7.954, 23.044], [-5.608, 1.862, 23.048], [-10.235, -5.746, 23.048], [-6.753, -6.879, 23.481], [-7.539, -3.588, 23.492], [-2.18, 0.762, 23.511], [-8.298, -0.327, 23.482], [-1.382, -2.506, 23.52], [-2.892, -6.222, 24.881], [-3.715, -2.893, 24.883], [-9.846, -3.962, 24.914], [-4.528, 0.409, 24.892], [-5.244, 3.702, 24.853]]}, "structure_relaxed_in_r2scan": {"lattice_angstrom": [[-7.693, 5.44, 0.0], [-3.846, -10.879, 0.0], [-1.515, 1.757, 41.652]], "species": ["Ti", "Ti", "Ti", "Ti", "Ti", "Se", "Se", "Se", "Se", "Se", "Se", "Se", "Se", "Se", "Se", "Ti", "Ti", "Ti", "Ti", "Ti", "Ti", "Ti", "Se", "Si", "Si", "Si", "Si", "Si", "Si", "Si", "Si", "Si", "Si", "Si", "Si", "Si", "Si", "Si", "Si", "Si", "Si", "Si", "Si", "Si", "Si", "Si", "Si", "Si", "Si", "Si", "Si", "Si", "Si", "Si", "Si", "Si", "Si", "Si", "Si", "Si", "Si", "Si", "Si", "Si", "Si", "Si", "Si", "Si", "Si", "Si", "Si", "Si", "Si", "Si", "Si", "Si", "Si", "Si", "Si", "Si", "Si", "Si", "Si", "Si", "Si", "Si", "Si", "Si", "Si", "Si", "Si", "Si", "Si", "Si", "Si", "Si", "Si", "Si", "Si", "Si", "Si", "Si", "Si", "Si", "Si", "Si", "Si", "Si", "Si", "Si", "Si", "Si", "Si", "Si", "Si", "Si", "Si", "Si", "Si", "Si", "Si", "Si", "Si", "Si", "Si", "Si", "Si", "Si", "Si", "Si", "Si", "Si", "Si", "Si", "Si", "Si", "Si", "Si", "Si", "Si", "Si", "Si", "Si", "Si", "Si", "Si", "Si", "Si", "Si", "Si", "Ti", "Se", "Se", "Se", "Se", "Se", "Se", "Se", "Se", "Se", "Se", "Ti", "Ti", "Ti", "Ti", "Ti", "Ti", "Ti", "Ti", "Ti", "Ti", "Se", "Se", "Se", "Se", "Se", "Se", "Se", "Se", "Se", "Se", "Ti", "Ti", "Ti", "Ti", "Ti", "Ti", "Ti", "Ti", "Ti", "Ti", "Se", "Se", "Se", "Se", "Se", "Se", "Se", "Se", "Se", "Se", "Ti", "Ti", "Ti", "Ti", "Ti", "Ti", "Ti", "Ti", "Ti", "Ti", "Se", "Se", "Se", "Se", "Se", "Se", "Se", "Se", "Se", "Se", "Ti", "Ti", "Ti", "Ti", "Ti"], "cartesian_positions_angstrom": [[-6.579, 3.134, -16.704], [-5.776, -0.203, -16.688], [-11.162, -4.522, -16.681], [-4.296, -6.724, -16.674], [-5.078, -3.446, -16.609], [-6.608, -7.097, -15.281], [-7.402, -3.826, -15.252], [-1.244, -2.738, -15.255], [-2.05, 0.559, -15.196], [-8.129, -0.597, -15.199], [-3.925, -4.962, -14.944], [-3.158, -8.145, -14.924], [-5.48, 1.642, -14.954], [-4.73, -1.664, -14.89], [-10.021, -5.997, -14.884], [-3.992, -10.134, -13.524], [-1.655, -4.594, -13.445], [-7.141, 3.002, -13.411], [-3.385, 2.009, -13.418], [-8.648, -2.38, -13.403], [-2.414, -1.256, -13.403], [-6.273, -0.115, -13.327], [-3.477, -3.173, -12.268], [-6.649, -2.555, -11.891], [-4.286, -0.267, -11.808], [-2.734, -6.334, -11.784], [-7.642, -7.2, -11.692], [-10.511, -3.27, -11.677], [-5.366, -8.941, -11.681], [-0.296, -0.844, -11.606], [-5.572, 1.969, -11.638], [-1.247, -2.994, -11.489], [-8.066, -0.607, -11.537], [-5.872, -4.006, -9.956], [-7.72, -5.562, -9.849], [-3.746, -5.306, -9.817], [-9.703, -4.202, -9.67], [-3.836, 0.032, -9.517], [-5.718, -9.568, -9.465], [-0.038, -0.116, -9.405], [-1.824, -3.96, -9.417], [-5.742, 1.358, -9.4], [-7.68, 0.063, -9.363], [-5.784, -2.836, -7.818], [-3.816, -6.723, -7.84], [-7.68, -6.729, -7.752], [-9.641, -2.76, -7.776], [-3.892, -1.421, -7.689], [-5.748, -8.065, -7.696], [-7.688, -1.472, -7.65], [-5.736, 2.783, -7.589], [-7.694, 4.029, -7.52], [-1.943, -2.679, -7.527], [-5.754, -4.092, -5.804], [-5.759, 1.345, -5.744], [-1.928, -4.132, -5.716], [-5.781, -9.486, -5.79], [-9.621, -4.051, -5.789], [-3.854, -0.01, -5.786], [-7.694, -5.416, -5.789], [-0.003, 0.052, -5.717], [-3.844, -5.474, -5.81], [-7.68, -0.032, -5.772], [-3.846, -1.36, -3.846], [-7.693, -6.8, -3.846], [-7.693, 4.08, -3.846], [-3.846, -6.8, -3.846], [-7.693, -1.36, -3.846], [-5.77, -8.159, -3.846], [-5.77, -2.72, -3.846], [-9.616, -2.72, -3.846], [-1.923, -2.72, -3.846], [-5.77, 2.72, -3.846], [-5.77, -9.519, -1.923], [-5.77, -4.08, -1.923], [-9.616, -4.08, -1.923], [-1.923, -4.08, -1.923], [-5.77, 1.36, -1.923], [-3.846, -5.44, -1.923], [-3.846, 0.0, -1.923], [-7.693, 0.0, -1.923], [0.0, 0.0, -1.923], [-7.693, -5.44, -1.923], [-3.846, -6.8, 0.0], [-3.846, -1.36, 0.0], [-7.693, -1.36, 0.0], [-7.693, 4.08, 0.0], [-7.693, -6.8, 0.0], [-1.923, -2.72, 0.0], [-5.77, -8.159, 0.0], [-5.77, 2.72, 0.0], [-9.616, -2.72, 0.0], [-5.77, -2.72, 0.0], [-1.923, -4.08, 1.923], [-5.77, -9.519, 1.923], [-5.77, 1.36, 1.923], [-9.616, -4.08, 1.923], [-5.77, -4.08, 1.923], [0.0, 0.0, 1.923], [-3.846, -5.44, 1.923], [-7.693, -5.44, 1.923], [-7.693, 0.0, 1.923], [-3.846, 0.0, 1.923], [-7.693, 4.08, 3.846], [-3.846, -6.8, 3.846], [-7.693, -6.8, 3.846], [-7.693, -1.36, 3.846], [-3.846, -1.36, 3.846], [-9.616, -2.72, 3.846], [-1.923, -2.72, 3.846], [-5.77, -2.72, 3.846], [-5.77, 2.72, 3.846], [-5.77, -8.159, 3.846], [-9.623, -4.062, 5.801], [-1.934, -4.088, 5.748], [-5.747, -4.107, 5.772], [-5.796, 1.383, 5.809], [-5.773, -9.521, 5.748], [-7.712, -0.02, 5.761], [0.002, 0.024, 5.741], [-3.873, 0.012, 5.773], [-7.698, -5.417, 5.762], [-3.819, -5.482, 5.806], [-7.73, -1.474, 7.625], [-5.759, -8.12, 7.63], [-1.932, -2.676, 7.618], [-7.688, -6.777, 7.668], [-7.732, 4.154, 7.669], [-3.888, -1.341, 7.704], [-5.798, 2.787, 7.73], [-5.78, -2.754, 7.698], [-3.798, -6.81, 7.797], [-9.636, -2.888, 7.877], [-7.564, 0.119, 9.296], [-5.897, -9.431, 9.552], [-1.797, -4.018, 9.53], [-3.976, 0.161, 9.548], [-3.802, -5.302, 9.681], [-5.8, -4.091, 9.659], [-0.26, -0.138, 9.737], [-5.83, 1.604, 9.763], [-7.533, -5.722, 9.777], [-9.641, -4.432, 9.897], [-1.278, -2.08, 10.9], [-6.358, -7.625, 11.017], [-3.557, -1.441, 11.178], [-7.7, -1.129, 11.252], [-9.662, -2.48, 11.254], [-5.715, -2.508, 11.408], [-4.137, -6.85, 11.417], [-7.587, 1.44, 11.818], [-3.391, 2.401, 13.224], [-1.958, -4.271, 13.292], [-8.127, -5.316, 13.346], [-2.856, -0.934, 13.403], [-8.987, -2.158, 13.562], [-6.943, 3.353, 13.603], [-6.179, 0.149, 13.667], [-5.442, -3.142, 13.707], [-3.868, -9.697, 13.708], [-4.507, -6.392, 13.74], [-8.491, -7.137, 14.992], [-3.918, 0.578, 15.03], [-3.106, -2.793, 15.027], [-0.924, -0.714, 15.031], [-5.561, -8.319, 15.061], [-6.373, -5.07, 15.092], [-7.889, 1.49, 15.054], [-2.34, -6.003, 15.125], [-9.309, -4.008, 15.131], [-7.09, -1.717, 15.139], [-4.808, -1.395, 16.546], [-4.066, -4.666, 16.555], [-5.587, 1.862, 16.582], [-10.221, -5.836, 16.598], [-3.282, -7.94, 16.603], [-6.745, -6.858, 16.894], [-7.506, -3.595, 16.897], [-2.125, 0.761, 16.893], [-8.264, -0.298, 16.94], [-1.363, -2.504, 16.901], [-2.978, -6.142, 18.367], [-3.729, -2.883, 18.346], [-9.899, -4.008, 18.36], [-4.496, 0.377, 18.35], [-5.271, 3.618, 18.383], [-5.767, -4.95, 18.398], [-6.519, -1.686, 18.392], [-5.008, -8.203, 18.407], [-7.302, 1.599, 18.418], [-0.409, -0.59, 18.414], [-1.968, -4.232, 19.814], [-2.737, -0.978, 19.811], [-8.887, -2.064, 19.797], [-3.503, 2.284, 19.813], [-8.113, -5.326, 19.799], [-4.666, -6.418, 20.235], [-5.423, -3.156, 20.225], [-3.898, -9.687, 20.234], [-6.195, 0.102, 20.226], [-6.979, 3.375, 20.24], [-2.298, -6.016, 21.634], [-3.073, -2.759, 21.647], [-9.21, -3.846, 21.625], [-3.842, 0.496, 21.637], [-8.453, -7.108, 21.623], [-6.437, -5.071, 21.692], [-7.202, -1.816, 21.693], [-5.672, -8.35, 21.688], [-7.976, 1.456, 21.696], [-1.065, -0.727, 21.701], [-4.068, -4.678, 23.119], [-4.859, -1.418, 23.141], [-3.292, -7.947, 23.086], [-5.603, 1.858, 23.093], [-10.224, -5.751, 23.088], [-6.751, -6.876, 23.488], [-7.527, -3.593, 23.505], [-2.167, 0.765, 23.519], [-8.295, -0.328, 23.493], [-1.372, -2.507, 23.523], [-2.92, -6.208, 24.927], [-3.714, -2.905, 24.946], [-9.833, -3.966, 24.958], [-4.53, 0.41, 24.944], [-5.251, 3.707, 24.904]]}}, {"contact_face": "(100)", "contact_strains_percent": [3.4, -6.8], "area_angstrom2": 83.7, "formula": "Se33Si104Ti32", "electron_barrier_eV": 0.72, "hole_barrier_eV": 0.4, "interface_energy_J_per_m2": 1.4, "rough_electron_barriers_at_the_semiconductors_upper_and_lower_faces_from_the_field_in_its_middle_eV": [0.64, 0.8], "k_mesh": [4, 2, 1], "largest_force_eV_per_angstrom": 0.107, "relaxation_settled": true, "thickest_mixed_layer_angstrom": 0.0, "contact_atoms": 65, "contact_atoms_over_3.6_angstrom_from_the_semiconductors": 47, "structure_from_the_learned_potential": {"lattice_angstrom": [[3.846, 5.44, 0.0], [-11.539, 5.44, 0.0], [6.751, -1.694, 39.756]], "species": ["Ti", "Ti", "Ti", "Ti", "Se", "Se", "Se", "Se", "Se", "Se", "Se", "Se", "Ti", "Ti", "Ti", "Ti", "Se", "Si", "Si", "Si", "Si", "Si", "Si", "Si", "Si", "Si", "Si", "Si", "Si", "Si", "Si", "Si", "Si", "Si", "Si", "Si", "Si", "Si", "Si", "Si", "Si", "Si", "Si", "Si", "Si", "Si", "Si", "Si", "Si", "Si", "Si", "Si", "Si", "Si", "Si", "Si", "Si", "Si", "Si", "Si", "Si", "Si", "Si", "Si", "Si", "Si", "Si", "Si", "Si", "Si", "Si", "Si", "Si", "Si", "Si", "Si", "Si", "Si", "Si", "Si", "Si", "Si", "Si", "Si", "Si", "Si", "Si", "Si", "Si", "Si", "Si", "Si", "Si", "Si", "Si", "Si", "Si", "Si", "Si", "Si", "Si", "Si", "Si", "Si", "Si", "Si", "Si", "Si", "Si", "Si", "Si", "Si", "Si", "Si", "Si", "Si", "Si", "Si", "Si", "Si", "Si", "Ti", "Ti", "Ti", "Ti", "Se", "Se", "Se", "Se", "Se", "Se", "Se", "Se", "Ti", "Ti", "Ti", "Ti", "Ti", "Ti", "Ti", "Ti", "Se", "Se", "Se", "Se", "Se", "Se", "Se", "Se", "Ti", "Ti", "Ti", "Ti", "Ti", "Ti", "Ti", "Ti", "Se", "Se", "Se", "Se", "Se", "Se", "Se", "Se", "Ti", "Ti", "Ti", "Ti"], "cartesian_positions_angstrom": [[-0.096, 6.886, -16.634], [-2.038, 4.228, -16.589], [-8.753, 5.543, -16.61], [-6.868, 8.24, -16.562], [0.963, 1.686, -15.501], [2.9, 4.424, -15.244], [-3.834, 5.773, -15.097], [-5.7, 3.014, -15.072], [-0.473, 5.121, -14.886], [-5.266, 9.162, -14.903], [-7.214, 6.42, -14.839], [-2.301, 2.348, -14.895], [-3.703, 7.758, -13.436], [-0.48, 0.841, -13.511], [-5.631, 4.905, -13.37], [-0.262, 7.083, -13.24], [-9.705, 6.466, -12.644], [-5.714, 8.079, -11.764], [-7.658, 9.642, -11.744], [-0.085, 4.37, -11.704], [-3.838, 4.038, -11.707], [-1.837, 2.598, -11.684], [-7.605, 4.216, -11.675], [-1.938, 8.044, -11.503], [1.859, 2.975, -11.405], [-5.724, 6.834, -9.721], [-3.849, 5.362, -9.686], [-7.67, 10.861, -9.676], [-7.686, 5.502, -9.672], [-1.896, 1.376, -9.643], [0.006, 5.445, -9.608], [-9.64, 6.878, -9.586], [-1.94, 6.754, -9.55], [-5.75, 8.159, -7.744], [-7.693, 4.115, -7.736], [-1.909, 2.713, -7.7], [-7.673, 9.529, -7.718], [-3.845, 4.06, -7.714], [0.01, 4.085, -7.677], [-5.79, 2.727, -7.68], [1.937, 2.737, -7.636], [-5.76, 6.812, -5.794], [-1.933, 6.803, -5.764], [-9.607, 6.795, -5.747], [-1.914, 1.358, -5.772], [-7.684, 5.442, -5.779], [-3.849, 5.432, -5.784], [-11.527, 5.433, -5.776], [-0.003, 5.451, -5.762], [-7.693, 4.08, -3.846], [-3.846, 4.08, -3.846], [-7.693, 9.519, -3.846], [0.0, 4.08, -3.846], [-5.77, 8.159, -3.846], [-5.77, 2.72, -3.846], [-9.616, 8.159, -3.846], [-1.923, 2.72, -3.846], [-5.77, 6.8, -1.923], [-1.923, 6.8, -1.923], [-9.616, 6.8, -1.923], [-1.923, 1.36, -1.923], [-7.693, 5.44, -1.923], [-3.846, 5.44, -1.923], [-11.539, 5.44, -1.923], [0.0, 5.44, -1.923], [-7.693, 4.08, 0.0], [-3.846, 4.08, 0.0], [-7.693, 9.519, 0.0], [0.0, 4.08, 0.0], [-5.77, 8.159, 0.0], [-5.77, 2.72, 0.0], [-9.616, 8.159, 0.0], [-1.923, 2.72, 0.0], [-5.77, 6.8, 1.923], [-1.923, 6.8, 1.923], [-9.616, 6.8, 1.923], [-1.923, 1.36, 1.923], [-7.693, 5.44, 1.923], [-3.846, 5.44, 1.923], [-11.539, 5.44, 1.923], [0.0, 5.44, 1.923], [-7.693, 4.08, 3.846], [-3.846, 4.08, 3.846], [-7.693, 9.519, 3.846], [0.0, 4.08, 3.846], [-5.77, 8.159, 3.846], [-5.77, 2.72, 3.846], [-9.616, 8.159, 3.846], [-1.923, 2.72, 3.846], [-5.78, 6.796, 5.763], [-1.93, 6.79, 5.757], [-9.608, 6.817, 5.796], [-1.928, 1.345, 5.765], [-7.702, 5.435, 5.78], [-3.855, 5.437, 5.764], [-11.532, 5.45, 5.768], [-0.007, 5.422, 5.788], [-3.852, 4.054, 7.668], [-5.795, 8.155, 7.684], [-5.784, 2.711, 7.671], [-1.936, 2.694, 7.692], [-0.004, 4.046, 7.718], [-7.685, 9.557, 7.708], [-7.718, 4.071, 7.714], [-9.594, 8.171, 7.748], [-5.785, 6.745, 9.562], [-1.914, 6.752, 9.558], [-3.854, 5.416, 9.572], [0.043, 0.097, 9.615], [-1.98, 1.315, 9.617], [-7.736, 5.447, 9.656], [-0.038, 5.343, 9.686], [-9.594, 6.926, 9.77], [-7.616, 9.634, 11.491], [-1.856, 8.08, 11.48], [-5.784, 8.034, 11.499], [-7.685, 3.946, 11.47], [-2.088, 2.618, 11.545], [-3.921, 4.23, 11.602], [-9.554, 8.245, 11.781], [-0.088, 4.197, 11.784], [-0.37, 6.894, 13.308], [-3.741, 7.612, 13.232], [-2.174, 4.118, 13.459], [-7.457, 8.294, 13.503], [-5.625, 6.747, 14.768], [1.235, 5.432, 14.744], [-2.186, 6.143, 14.995], [-0.651, 2.654, 14.861], [-7.47, 4.041, 14.876], [-4.058, 3.341, 15.084], [-6.993, 10.124, 15.218], [-8.958, 7.428, 15.334], [-0.085, 6.575, 16.57], [-8.797, 5.197, 16.612], [-2.021, 3.855, 16.599], [-6.856, 7.944, 16.646], [-1.06, 0.815, 16.523], [0.884, 3.658, 16.53], [-5.869, 4.924, 16.537], [-4.0, 7.636, 16.546], [2.921, 4.091, 18.067], [-5.725, 2.695, 17.967], [0.982, 1.367, 18.033], [-3.786, 5.419, 17.964], [-0.436, 4.756, 18.415], [-5.26, 8.822, 18.443], [-2.349, 2.025, 18.399], [-7.172, 6.086, 18.428], [1.358, 3.153, 19.839], [-3.451, 7.222, 19.79], [-0.562, 0.46, 19.841], [-5.354, 4.515, 19.79], [-0.603, 6.98, 19.847], [-9.264, 5.641, 19.892], [-2.525, 4.263, 19.866], [-7.344, 8.321, 19.904], [1.189, 5.404, 21.29], [-7.473, 4.028, 21.206], [-0.713, 2.673, 21.306], [-5.55, 6.776, 21.254], [-2.155, 6.08, 21.656], [-6.987, 10.163, 21.705], [-4.079, 3.319, 21.647], [-8.911, 7.441, 21.729], [0.897, 3.597, 23.114], [-3.946, 7.709, 23.089], [-1.049, 0.799, 23.106], [-5.889, 4.871, 22.997]]}, "structure_relaxed_in_r2scan": {"lattice_angstrom": [[3.846, 5.44, 0.0], [-11.539, 5.44, 0.0], [6.752, -1.701, 39.802]], "species": ["Ti", "Ti", "Ti", "Ti", "Se", "Se", "Se", "Se", "Se", "Se", "Se", "Se", "Ti", "Ti", "Ti", "Ti", "Se", "Si", "Si", "Si", "Si", "Si", "Si", "Si", "Si", "Si", "Si", "Si", "Si", "Si", "Si", "Si", "Si", "Si", "Si", "Si", "Si", "Si", "Si", "Si", "Si", "Si", "Si", "Si", "Si", "Si", "Si", "Si", "Si", "Si", "Si", "Si", "Si", "Si", "Si", "Si", "Si", "Si", "Si", "Si", "Si", "Si", "Si", "Si", "Si", "Si", "Si", "Si", "Si", "Si", "Si", "Si", "Si", "Si", "Si", "Si", "Si", "Si", "Si", "Si", "Si", "Si", "Si", "Si", "Si", "Si", "Si", "Si", "Si", "Si", "Si", "Si", "Si", "Si", "Si", "Si", "Si", "Si", "Si", "Si", "Si", "Si", "Si", "Si", "Si", "Si", "Si", "Si", "Si", "Si", "Si", "Si", "Si", "Si", "Si", "Si", "Si", "Si", "Si", "Si", "Si", "Ti", "Ti", "Ti", "Ti", "Se", "Se", "Se", "Se", "Se", "Se", "Se", "Se", "Ti", "Ti", "Ti", "Ti", "Ti", "Ti", "Ti", "Ti", "Se", "Se", "Se", "Se", "Se", "Se", "Se", "Se", "Ti", "Ti", "Ti", "Ti", "Ti", "Ti", "Ti", "Ti", "Se", "Se", "Se", "Se", "Se", "Se", "Se", "Se", "Ti", "Ti", "Ti", "Ti"], "cartesian_positions_angstrom": [[-0.14, 6.868, -16.636], [-2.061, 4.246, -16.622], [-8.763, 5.542, -16.609], [-6.864, 8.245, -16.568], [0.984, 1.692, -15.456], [2.898, 4.421, -15.18], [-3.835, 5.767, -15.097], [-5.69, 2.966, -15.029], [-0.502, 5.097, -14.871], [-5.268, 9.166, -14.898], [-7.198, 6.423, -14.848], [-2.309, 2.338, -14.924], [-3.736, 7.736, -13.414], [-0.448, 0.842, -13.451], [-5.682, 4.872, -13.365], [-0.252, 7.054, -13.255], [-9.713, 6.405, -12.578], [-5.701, 8.079, -11.75], [-7.632, 9.628, -11.749], [-0.054, 4.391, -11.705], [-3.835, 4.026, -11.721], [-1.837, 2.586, -11.692], [-7.575, 4.281, -11.695], [-1.931, 8.024, -11.531], [1.885, 2.979, -11.406], [-5.734, 6.83, -9.71], [-3.858, 5.356, -9.684], [-7.67, 10.853, -9.684], [-7.695, 5.5, -9.654], [-1.894, 1.373, -9.642], [0.009, 5.44, -9.597], [-9.644, 6.877, -9.586], [-1.945, 6.744, -9.552], [-5.754, 8.156, -7.736], [-7.703, 4.116, -7.724], [-1.908, 2.712, -7.702], [-7.679, 9.524, -7.723], [-3.851, 4.052, -7.714], [0.008, 4.087, -7.671], [-5.802, 2.726, -7.679], [1.934, 2.734, -7.633], [-5.764, 6.813, -5.79], [-1.934, 6.797, -5.764], [-9.61, 6.794, -5.746], [-1.915, 1.36, -5.773], [-7.686, 5.443, -5.774], [-3.856, 5.43, -5.785], [-11.532, 5.43, -5.782], [-0.001, 5.448, -5.762], [-7.693, 4.08, -3.846], [-3.846, 4.08, -3.846], [-7.693, 9.519, -3.846], [0.0, 4.08, -3.846], [-5.77, 8.159, -3.846], [-5.77, 2.72, -3.846], [-9.616, 8.159, -3.846], [-1.923, 2.72, -3.846], [-5.77, 6.8, -1.923], [-1.923, 6.8, -1.923], [-9.616, 6.8, -1.923], [-1.923, 1.36, -1.923], [-7.693, 5.44, -1.923], [-3.846, 5.44, -1.923], [-11.539, 5.44, -1.923], [0.0, 5.44, -1.923], [-7.693, 4.08, 0.0], [-3.846, 4.08, 0.0], [-7.693, 9.519, 0.0], [0.0, 4.08, 0.0], [-5.77, 8.159, 0.0], [-5.77, 2.72, 0.0], [-9.616, 8.159, 0.0], [-1.923, 2.72, 0.0], [-5.77, 6.8, 1.923], [-1.923, 6.8, 1.923], [-9.616, 6.8, 1.923], [-1.923, 1.36, 1.923], [-7.693, 5.44, 1.923], [-3.846, 5.44, 1.923], [-11.539, 5.44, 1.923], [0.0, 5.44, 1.923], [-7.693, 4.08, 3.846], [-3.846, 4.08, 3.846], [-7.693, 9.519, 3.846], [0.0, 4.08, 3.846], [-5.77, 8.159, 3.846], [-5.77, 2.72, 3.846], [-9.616, 8.159, 3.846], [-1.923, 2.72, 3.846], [-5.781, 6.797, 5.758], [-1.926, 6.795, 5.76], [-9.606, 6.817, 5.791], [-1.926, 1.346, 5.757], [-7.703, 5.435, 5.775], [-3.853, 5.442, 5.763], [-11.529, 5.448, 5.768], [-0.004, 5.423, 5.781], [-3.845, 4.062, 7.666], [-5.79, 8.156, 7.675], [-5.782, 2.719, 7.672], [-1.927, 2.702, 7.67], [0.006, 4.047, 7.703], [-7.684, 9.56, 7.712], [-7.717, 4.077, 7.712], [-9.588, 8.167, 7.737], [-5.777, 6.748, 9.558], [-1.892, 6.759, 9.552], [-3.837, 5.418, 9.581], [0.035, 0.119, 9.606], [-1.981, 1.344, 9.593], [-7.735, 5.46, 9.64], [-0.018, 5.351, 9.659], [-9.598, 6.936, 9.766], [-7.642, 9.669, 11.497], [-1.858, 8.068, 11.496], [-5.783, 8.113, 11.436], [-7.672, 4.015, 11.498], [-2.121, 2.555, 11.586], [-3.94, 4.256, 11.632], [-9.569, 8.263, 11.762], [-0.069, 4.248, 11.774], [-0.278, 6.916, 13.298], [-3.829, 7.674, 13.219], [-2.157, 4.141, 13.459], [-7.441, 8.256, 13.465], [-5.624, 6.765, 14.806], [1.244, 5.421, 14.761], [-2.186, 6.197, 14.939], [-0.659, 2.662, 14.845], [-7.456, 4.056, 14.877], [-4.071, 3.37, 15.06], [-6.996, 10.117, 15.154], [-8.966, 7.417, 15.285], [-0.113, 6.594, 16.551], [-8.816, 5.198, 16.598], [-2.062, 3.874, 16.578], [-6.885, 7.973, 16.638], [-1.057, 0.821, 16.531], [0.876, 3.647, 16.533], [-5.854, 4.918, 16.569], [-3.968, 7.648, 16.568], [2.904, 4.091, 18.082], [-5.728, 2.705, 18.026], [0.971, 1.366, 18.057], [-3.797, 5.431, 18.021], [-0.452, 4.768, 18.387], [-5.261, 8.82, 18.432], [-2.366, 2.036, 18.378], [-7.183, 6.092, 18.419], [1.346, 3.151, 19.863], [-3.445, 7.22, 19.844], [-0.571, 0.464, 19.86], [-5.354, 4.525, 19.836], [-0.594, 6.974, 19.871], [-9.27, 5.639, 19.89], [-2.513, 4.268, 19.885], [-7.353, 8.322, 19.901], [1.202, 5.391, 21.36], [-7.463, 4.026, 21.282], [-0.7, 2.659, 21.371], [-5.541, 6.762, 21.324], [-2.138, 6.072, 21.68], [-6.988, 10.146, 21.684], [-4.064, 3.318, 21.665], [-8.903, 7.421, 21.72], [0.93, 3.581, 23.177], [-3.936, 7.704, 23.16], [-1.028, 0.784, 23.166], [-5.862, 4.839, 23.081]]}}, {"contact_face": "(001)", "contact_strains_percent": [-0.7, -6.2], "area_angstrom2": 104.6, "formula": "Se53Si130Ti50", "electron_barrier_eV": 0.69, "hole_barrier_eV": 0.43, "interface_energy_J_per_m2": 1.49, "k_mesh": [4, 2, 1], "largest_force_eV_per_angstrom": 0.05, "relaxation_settled": true, "thickest_mixed_layer_angstrom": 0.0, "contact_atoms": 103, "contact_atoms_over_3.6_angstrom_from_the_semiconductors": 81, "structure_from_the_learned_potential": {"lattice_angstrom": [[-7.693, 5.44, 0.0], [-3.846, -10.879, 0.0], [-1.119, -1.897, 43.116]], "species": ["Ti", "Ti", "Ti", "Ti", "Ti", "Ti", "Ti", "Ti", "Ti", "Ti", "Se", "Se", "Se", "Se", "Se", "Se", "Se", "Se", "Se", "Se", "Ti", "Ti", "Ti", "Ti", "Ti", "Se", "Se", "Si", "Si", "Si", "Si", "Si", "Si", "Si", "Si", "Si", "Si", "Si", "Si", "Si", "Si", "Si", "Si", "Si", "Si", "Si", "Si", "Si", "Si", "Si", "Si", "Si", "Si", "Si", "Si", "Si", "Si", "Si", "Si", "Si", "Si", "Si", "Si", "Si", "Si", "Si", "Si", "Si", "Si", "Si", "Si", "Si", "Si", "Si", "Si", "Si", "Si", "Si", "Si", "Si", "Si", "Si", "Si", "Si", "Si", "Si", "Si", "Si", "Si", "Si", "Si", "Si", "Si", "Si", "Si", "Si", "Si", "Si", "Si", "Si", "Si", "Si", "Si", "Si", "Si", "Si", "Si", "Si", "Si", "Si", "Si", "Si", "Si", "Si", "Si", "Si", "Si", "Si", "Si", "Si", "Si", "Si", "Si", "Si", "Si", "Si", "Si", "Si", "Si", "Si", "Si", "Si", "Si", "Si", "Si", "Si", "Si", "Si", "Si", "Si", "Si", "Si", "Si", "Si", "Si", "Si", "Si", "Si", "Si", "Si", "Si", "Si", "Si", "Si", "Si", "Si", "Si", "Se", "Ti", "Ti", "Ti", "Ti", "Ti", "Se", "Se", "Se", "Se", "Se", "Se", "Se", "Se", "Se", "Se", "Ti", "Ti", "Ti", "Ti", "Ti", "Ti", "Ti", "Ti", "Ti", "Ti", "Se", "Se", "Se", "Se", "Se", "Se", "Se", "Se", "Se", "Se", "Ti", "Ti", "Ti", "Ti", "Ti", "Ti", "Ti", "Ti", "Ti", "Ti", "Se", "Se", "Se", "Se", "Se", "Se", "Se", "Se", "Se", "Se", "Ti", "Ti", "Ti", "Ti", "Ti", "Ti", "Ti", "Ti", "Ti", "Ti", "Se", "Se", "Se", "Se", "Se", "Se", "Se", "Se", "Se", "Se"], "cartesian_positions_angstrom": [[-2.582, -2.244, -17.091], [-8.688, -3.289, -17.089], [-3.377, 1.12, -17.036], [-9.468, -0.058, -17.063], [-7.969, -6.586, -17.046], [-4.13, -9.304, -16.528], [-7.274, 3.81, -16.492], [-5.619, -2.728, -16.477], [-4.806, -6.085, -16.471], [-6.432, 0.495, -16.408], [-6.812, -4.731, -15.748], [-1.647, -0.363, -15.656], [-8.496, 1.812, -15.605], [-6.143, -7.961, -15.579], [-7.63, -1.49, -15.527], [-10.004, -3.596, -14.852], [-3.073, -5.762, -14.738], [-9.381, -6.776, -14.747], [-3.916, -2.574, -14.72], [-4.893, 0.896, -14.529], [-11.382, -5.421, -13.939], [-4.166, -7.827, -13.765], [-5.123, -4.625, -13.735], [-6.918, 2.348, -13.697], [-5.762, -1.268, -13.663], [-1.827, 1.185, -12.834], [-7.441, -5.17, -12.767], [-7.66, -1.311, -11.81], [-1.875, -2.794, -11.806], [-9.763, -2.52, -11.735], [-3.864, -1.4, -11.706], [-5.792, -2.916, -11.658], [-7.677, 4.065, -11.655], [-3.989, -6.457, -11.608], [-5.744, 2.65, -11.484], [-7.685, -6.869, -11.277], [-5.672, -8.064, -11.21], [-1.861, -4.033, -9.765], [-7.683, -0.062, -9.751], [-9.66, -3.964, -9.765], [-3.826, -0.082, -9.704], [-7.636, 5.413, -9.685], [-5.744, 1.283, -9.61], [-3.844, -5.319, -9.587], [-5.803, -4.022, -9.589], [-7.739, -5.366, -9.506], [-1.889, 1.276, -9.475], [-1.887, -2.738, -7.762], [-7.712, -1.335, -7.749], [-9.631, -2.709, -7.746], [-5.756, 2.672, -7.689], [-3.844, -6.768, -7.707], [-7.652, 4.066, -7.738], [-3.81, -1.366, -7.726], [-5.774, -2.67, -7.683], [-5.768, -8.14, -7.637], [-7.717, -6.792, -7.633], [-5.771, -4.068, -5.777], [-5.765, 1.339, -5.76], [-1.912, -4.063, -5.795], [-5.756, -9.526, -5.746], [-9.624, -4.062, -5.795], [-3.831, -0.012, -5.783], [-7.702, -5.422, -5.74], [0.012, -0.015, -5.793], [-3.841, -5.423, -5.772], [-7.7, -0.007, -5.788], [-3.846, -1.36, -3.846], [-7.693, -6.8, -3.846], [-7.693, 4.08, -3.846], [-3.846, -6.8, -3.846], [-7.693, -1.36, -3.846], [-5.77, -8.159, -3.846], [-5.77, -2.72, -3.846], [-9.616, -2.72, -3.846], [-1.923, -2.72, -3.846], [-5.77, 2.72, -3.846], [-5.77, -9.519, -1.923], [-5.77, -4.08, -1.923], [-9.616, -4.08, -1.923], [-1.923, -4.08, -1.923], [-5.77, 1.36, -1.923], [-3.846, -5.44, -1.923], [-3.846, 0.0, -1.923], [-7.693, 0.0, -1.923], [0.0, 0.0, -1.923], [-7.693, -5.44, -1.923], [-3.846, -6.8, 0.0], [-3.846, -1.36, 0.0], [-7.693, -1.36, 0.0], [-7.693, 4.08, 0.0], [-7.693, -6.8, 0.0], [-1.923, -2.72, 0.0], [-5.77, -8.159, 0.0], [-5.77, 2.72, 0.0], [-9.616, -2.72, 0.0], [-5.77, -2.72, 0.0], [-1.923, -4.08, 1.923], [-5.77, -9.519, 1.923], [-5.77, 1.36, 1.923], [-9.616, -4.08, 1.923], [-5.77, -4.08, 1.923], [0.0, 0.0, 1.923], [-3.846, -5.44, 1.923], [-7.693, -5.44, 1.923], [-7.693, 0.0, 1.923], [-3.846, 0.0, 1.923], [-7.693, 4.08, 3.846], [-3.846, -6.8, 3.846], [-7.693, -6.8, 3.846], [-7.693, -1.36, 3.846], [-3.846, -1.36, 3.846], [-9.616, -2.72, 3.846], [-1.923, -2.72, 3.846], [-5.77, -2.72, 3.846], [-5.77, 2.72, 3.846], [-5.77, -8.159, 3.846], [-9.615, -4.071, 5.796], [-1.927, -4.077, 5.758], [-5.776, -4.084, 5.792], [-5.764, 1.373, 5.781], [-5.781, -9.531, 5.763], [-7.692, 0.006, 5.757], [0.004, 0.0, 5.78], [-3.866, -0.008, 5.773], [-7.694, -5.442, 5.79], [-3.849, -5.444, 5.761], [-1.949, -2.673, 7.645], [-7.699, -1.377, 7.658], [-3.864, -6.817, 7.672], [-3.906, -1.368, 7.698], [-5.785, -8.182, 7.686], [-5.727, 2.74, 7.71], [-7.661, 4.077, 7.708], [-7.668, -6.762, 7.751], [-5.802, -2.761, 7.755], [-9.617, -2.748, 7.766], [-7.674, 0.146, 9.427], [-1.967, -4.069, 9.508], [-1.956, 1.192, 9.507], [-3.92, -5.416, 9.559], [-3.913, -0.089, 9.67], [-5.742, 1.447, 9.677], [-7.653, 5.395, 9.669], [-9.556, -4.074, 9.783], [-7.65, -5.502, 9.788], [-5.821, -3.988, 9.814], [-3.952, -7.046, 11.286], [-7.65, -0.899, 11.444], [-1.946, -2.829, 11.479], [-5.758, -8.579, 11.506], [-9.458, -2.472, 11.563], [-7.742, 4.102, 11.655], [-7.661, -6.978, 11.683], [-3.744, -1.314, 11.705], [-5.911, 2.598, 11.771], [-5.856, -2.58, 11.835], [-4.494, -5.554, 12.907], [-1.764, -0.354, 13.4], [-8.142, 1.831, 13.42], [-6.752, -4.744, 13.682], [-7.604, -1.691, 13.729], [-6.042, -7.585, 13.788], [-9.411, -0.115, 14.523], [-3.441, 1.103, 14.556], [-2.548, -2.388, 14.578], [-8.84, -3.543, 14.639], [-8.108, -6.584, 14.746], [-11.356, -5.43, 15.325], [-5.749, -1.123, 15.391], [-6.6, 2.174, 15.466], [-4.226, -7.605, 15.537], [-5.087, -4.347, 15.62], [-5.593, -9.547, 16.317], [-0.918, -1.945, 16.341], [-7.782, 0.153, 16.339], [-7.121, -3.008, 16.366], [-6.316, -6.345, 16.419], [-4.784, 0.738, 16.893], [-10.177, -3.686, 16.914], [-9.433, -6.855, 16.957], [-3.986, -2.515, 16.957], [-3.239, -5.746, 16.962], [-1.869, -3.822, 17.782], [-2.673, -0.539, 17.767], [-8.869, -1.668, 17.761], [-7.336, -8.185, 17.806], [-8.069, -4.909, 17.811], [-6.564, 0.442, 18.742], [-7.373, 3.721, 18.767], [-5.804, -2.806, 18.756], [-4.28, -9.339, 18.746], [-5.026, -6.078, 18.777], [-5.262, 2.419, 19.527], [-9.867, -5.201, 19.507], [-4.445, -0.854, 19.499], [-2.922, -7.388, 19.52], [-3.678, -4.106, 19.492], [-8.309, 1.868, 20.276], [-1.399, -0.285, 20.28], [-7.536, -1.392, 20.264], [-6.007, -7.926, 20.276], [-6.768, -4.652, 20.271], [-1.985, -5.539, 21.0], [-2.755, -2.268, 21.001], [-8.906, -3.359, 21.001], [-3.544, 0.996, 21.014], [-8.143, -6.619, 21.007], [-6.498, 2.173, 21.995], [-11.105, -5.446, 21.983], [-5.719, -1.089, 21.981], [-4.175, -7.633, 21.981], [-4.948, -4.365, 21.983], [-7.861, 0.196, 22.715], [-0.942, -1.968, 22.719], [-7.083, -3.058, 22.709], [-5.556, -9.595, 22.716], [-6.311, -6.344, 22.716], [-3.227, -5.79, 23.478], [-4.027, -2.514, 23.473], [-10.14, -3.603, 23.471], [-4.813, 0.752, 23.509], [-9.38, -6.86, 23.476], [-1.912, -3.809, 24.221], [-2.7, -0.548, 24.237], [-8.807, -1.641, 24.241], [-7.285, -8.182, 24.234], [-8.022, -4.898, 24.217], [-6.617, 0.466, 25.228], [-7.326, 3.731, 25.189], [-5.788, -2.773, 25.224], [-4.23, -9.347, 25.186], [-5.015, -6.098, 25.182]]}, "structure_relaxed_in_r2scan": {"lattice_angstrom": [[-7.693, 5.44, 0.0], [-3.846, -10.879, 0.0], [-1.142, -1.883, 43.093]], "species": ["Ti", "Ti", "Ti", "Ti", "Ti", "Ti", "Ti", "Ti", "Ti", "Ti", "Se", "Se", "Se", "Se", "Se", "Se", "Se", "Se", "Se", "Se", "Ti", "Ti", "Ti", "Ti", "Ti", "Se", "Se", "Si", "Si", "Si", "Si", "Si", "Si", "Si", "Si", "Si", "Si", "Si", "Si", "Si", "Si", "Si", "Si", "Si", "Si", "Si", "Si", "Si", "Si", "Si", "Si", "Si", "Si", "Si", "Si", "Si", "Si", "Si", "Si", "Si", "Si", "Si", "Si", "Si", "Si", "Si", "Si", "Si", "Si", "Si", "Si", "Si", "Si", "Si", "Si", "Si", "Si", "Si", "Si", "Si", "Si", "Si", "Si", "Si", "Si", "Si", "Si", "Si", "Si", "Si", "Si", "Si", "Si", "Si", "Si", "Si", "Si", "Si", "Si", "Si", "Si", "Si", "Si", "Si", "Si", "Si", "Si", "Si", "Si", "Si", "Si", "Si", "Si", "Si", "Si", "Si", "Si", "Si", "Si", "Si", "Si", "Si", "Si", "Si", "Si", "Si", "Si", "Si", "Si", "Si", "Si", "Si", "Si", "Si", "Si", "Si", "Si", "Si", "Si", "Si", "Si", "Si", "Si", "Si", "Si", "Si", "Si", "Si", "Si", "Si", "Si", "Si", "Si", "Si", "Si", "Si", "Si", "Se", "Ti", "Ti", "Ti", "Ti", "Ti", "Se", "Se", "Se", "Se", "Se", "Se", "Se", "Se", "Se", "Se", "Ti", "Ti", "Ti", "Ti", "Ti", "Ti", "Ti", "Ti", "Ti", "Ti", "Se", "Se", "Se", "Se", "Se", "Se", "Se", "Se", "Se", "Se", "Ti", "Ti", "Ti", "Ti", "Ti", "Ti", "Ti", "Ti", "Ti", "Ti", "Se", "Se", "Se", "Se", "Se", "Se", "Se", "Se", "Se", "Se", "Ti", "Ti", "Ti", "Ti", "Ti", "Ti", "Ti", "Ti", "Ti", "Ti", "Se", "Se", "Se", "Se", "Se", "Se", "Se", "Se", "Se", "Se"], "cartesian_positions_angstrom": [[-2.548, -2.249, -17.1], [-8.656, -3.288, -17.112], [-3.318, 1.123, -17.067], [-9.445, -0.069, -17.094], [-7.914, -6.589, -17.067], [-4.1, -9.346, -16.511], [-7.257, 3.841, -16.425], [-5.604, -2.726, -16.468], [-4.802, -6.103, -16.462], [-6.397, 0.489, -16.38], [-6.774, -4.728, -15.752], [-1.653, -0.372, -15.643], [-8.466, 1.795, -15.611], [-6.119, -7.986, -15.571], [-7.591, -1.485, -15.524], [-9.962, -3.582, -14.834], [-3.059, -5.786, -14.743], [-9.333, -6.768, -14.712], [-3.899, -2.569, -14.714], [-4.959, 0.892, -14.441], [-11.359, -5.427, -13.958], [-4.155, -7.877, -13.748], [-5.042, -4.617, -13.716], [-6.979, 2.444, -13.639], [-5.766, -1.33, -13.559], [-1.825, 1.135, -12.838], [-7.339, -5.079, -12.72], [-7.73, -1.328, -11.793], [-1.902, -2.841, -11.781], [-9.814, -2.519, -11.69], [-3.86, -1.422, -11.724], [-5.909, -2.983, -11.654], [-7.758, 4.063, -11.646], [-3.985, -6.441, -11.598], [-5.747, 2.692, -11.477], [-7.668, -6.853, -11.284], [-5.672, -8.062, -11.225], [-1.881, -4.052, -9.738], [-7.693, -0.069, -9.744], [-9.677, -3.965, -9.747], [-3.834, -0.078, -9.726], [-7.641, 5.403, -9.669], [-5.755, 1.29, -9.619], [-3.862, -5.329, -9.556], [-5.81, -4.026, -9.548], [-7.753, -5.364, -9.495], [-1.895, 1.278, -9.485], [-1.904, -2.74, -7.754], [-7.724, -1.329, -7.737], [-9.636, -2.711, -7.736], [-5.769, 2.668, -7.691], [-3.856, -6.784, -7.693], [-7.666, 4.054, -7.728], [-3.819, -1.359, -7.733], [-5.786, -2.652, -7.668], [-5.78, -8.15, -7.636], [-7.728, -6.801, -7.632], [-5.775, -4.068, -5.776], [-5.77, 1.338, -5.76], [-1.922, -4.062, -5.789], [-5.767, -9.53, -5.744], [-9.627, -4.067, -5.791], [-3.838, -0.013, -5.785], [-7.704, -5.424, -5.741], [0.006, -0.012, -5.792], [-3.846, -5.424, -5.768], [-7.709, -0.0, -5.782], [-3.846, -1.36, -3.846], [-7.693, -6.8, -3.846], [-7.693, 4.08, -3.846], [-3.846, -6.8, -3.846], [-7.693, -1.36, -3.846], [-5.77, -8.159, -3.846], [-5.77, -2.72, -3.846], [-9.616, -2.72, -3.846], [-1.923, -2.72, -3.846], [-5.77, 2.72, -3.846], [-5.77, -9.519, -1.923], [-5.77, -4.08, -1.923], [-9.616, -4.08, -1.923], [-1.923, -4.08, -1.923], [-5.77, 1.36, -1.923], [-3.846, -5.44, -1.923], [-3.846, 0.0, -1.923], [-7.693, 0.0, -1.923], [0.0, 0.0, -1.923], [-7.693, -5.44, -1.923], [-3.846, -6.8, 0.0], [-3.846, -1.36, 0.0], [-7.693, -1.36, 0.0], [-7.693, 4.08, 0.0], [-7.693, -6.8, 0.0], [-1.923, -2.72, 0.0], [-5.77, -8.159, 0.0], [-5.77, 2.72, 0.0], [-9.616, -2.72, 0.0], [-5.77, -2.72, 0.0], [-1.923, -4.08, 1.923], [-5.77, -9.519, 1.923], [-5.77, 1.36, 1.923], [-9.616, -4.08, 1.923], [-5.77, -4.08, 1.923], [0.0, 0.0, 1.923], [-3.846, -5.44, 1.923], [-7.693, -5.44, 1.923], [-7.693, 0.0, 1.923], [-3.846, 0.0, 1.923], [-7.693, 4.08, 3.846], [-3.846, -6.8, 3.846], [-7.693, -6.8, 3.846], [-7.693, -1.36, 3.846], [-3.846, -1.36, 3.846], [-9.616, -2.72, 3.846], [-1.923, -2.72, 3.846], [-5.77, -2.72, 3.846], [-5.77, 2.72, 3.846], [-5.77, -8.159, 3.846], [-9.62, -4.076, 5.796], [-1.928, -4.077, 5.764], [-5.777, -4.09, 5.788], [-5.768, 1.369, 5.78], [-5.785, -9.536, 5.76], [-7.695, 0.002, 5.76], [-0.0, -0.004, 5.784], [-3.869, -0.011, 5.775], [-7.695, -5.442, 5.786], [-3.848, -5.446, 5.761], [-1.958, -2.682, 7.659], [-7.693, -1.392, 7.658], [-3.868, -6.823, 7.674], [-3.913, -1.375, 7.7], [-5.792, -8.183, 7.68], [-5.728, 2.731, 7.711], [-7.664, 4.065, 7.715], [-7.673, -6.765, 7.744], [-5.798, -2.775, 7.751], [-9.62, -2.748, 7.768], [-7.674, 0.137, 9.421], [-1.97, -4.095, 9.519], [-1.966, 1.182, 9.488], [-3.925, -5.431, 9.566], [-3.916, -0.104, 9.678], [-5.734, 1.441, 9.679], [-7.662, 5.395, 9.669], [-9.552, -4.094, 9.778], [-7.647, -5.516, 9.784], [-5.823, -3.988, 9.816], [-3.975, -7.089, 11.293], [-7.617, -0.871, 11.469], [-1.946, -2.839, 11.486], [-5.762, -8.636, 11.515], [-9.462, -2.429, 11.497], [-7.744, 4.118, 11.674], [-7.654, -7.012, 11.672], [-3.746, -1.337, 11.719], [-5.9, 2.614, 11.761], [-5.848, -2.598, 11.853], [-4.513, -5.519, 12.868], [-1.771, -0.263, 13.383], [-8.114, 1.806, 13.364], [-6.724, -4.72, 13.674], [-7.572, -1.615, 13.779], [-6.01, -7.608, 13.803], [-9.435, -0.08, 14.514], [-3.488, 1.131, 14.545], [-2.535, -2.348, 14.506], [-8.846, -3.521, 14.569], [-8.102, -6.575, 14.701], [-11.364, -5.4, 15.316], [-5.7, -1.101, 15.396], [-6.604, 2.19, 15.44], [-4.193, -7.57, 15.517], [-5.082, -4.311, 15.606], [-5.598, -9.471, 16.262], [-0.908, -1.938, 16.284], [-7.744, 0.121, 16.29], [-7.134, -2.976, 16.322], [-6.299, -6.324, 16.383], [-4.783, 0.758, 16.912], [-10.184, -3.663, 16.926], [-9.455, -6.814, 16.952], [-3.993, -2.496, 16.97], [-3.245, -5.71, 16.945], [-1.862, -3.798, 17.76], [-2.656, -0.507, 17.737], [-8.86, -1.645, 17.734], [-7.331, -8.144, 17.78], [-8.053, -4.887, 17.796], [-6.549, 0.462, 18.735], [-7.364, 3.736, 18.753], [-5.79, -2.787, 18.748], [-4.268, -9.315, 18.735], [-5.004, -6.053, 18.766], [-5.252, 2.452, 19.493], [-9.861, -5.178, 19.478], [-4.428, -0.83, 19.466], [-2.904, -7.365, 19.486], [-3.667, -4.068, 19.475], [-8.303, 1.894, 20.258], [-1.384, -0.272, 20.251], [-7.529, -1.374, 20.245], [-6.003, -7.898, 20.248], [-6.761, -4.638, 20.244], [-1.964, -5.521, 20.981], [-2.735, -2.248, 20.991], [-8.888, -3.344, 20.983], [-3.521, 1.013, 20.986], [-8.128, -6.603, 20.988], [-6.502, 2.184, 21.974], [-11.113, -5.434, 21.966], [-5.731, -1.078, 21.967], [-4.18, -7.618, 21.953], [-4.951, -4.352, 21.963], [-7.86, 0.211, 22.704], [-0.933, -1.96, 22.709], [-7.078, -3.054, 22.689], [-5.551, -9.577, 22.698], [-6.31, -6.332, 22.697], [-3.224, -5.795, 23.466], [-4.025, -2.515, 23.463], [-10.147, -3.595, 23.465], [-4.819, 0.754, 23.491], [-9.382, -6.86, 23.465], [-1.911, -3.802, 24.211], [-2.698, -0.538, 24.202], [-8.81, -1.633, 24.212], [-7.288, -8.172, 24.2], [-8.027, -4.89, 24.189], [-6.601, 0.473, 25.223], [-7.315, 3.736, 25.177], [-5.779, -2.763, 25.214], [-4.246, -9.35, 25.16], [-5.012, -6.094, 25.162]]}}], "notes_on_the_results": {"notes": ["the search could add or remove atoms at the chemical potentials given, as if from a reservoir, and the interface energy includes what that gained; had the two crystals been their only source, with pure elements left over, the same cells would give 1.58 J/m², or less if those elements reacted in turn"]}, "run_times": ["structure search with the learned potential PET-MAD, 4 runs (133 to 233 atoms): 775 to 2,008 s each on 16 vCPUs (AMD EPYC).", "r²SCAN relaxation in our DFT code, 4 runs (133 to 233 atoms): 155 to 881 s each on 16 vCPUs (Intel Xeon).", "r²SCAN single point in our DFT code (133 atoms): 510 s on 16 vCPUs (AMD EPYC).", "r²SCAN single point in our DFT code, 2 runs (226 to 233 atoms): 187 to 238 s each on 60 vCPUs (Intel Xeon).", "r²SCAN single point in our DFT code (169 atoms): 88 s on 16 vCPUs (AMD EPYC)."]}